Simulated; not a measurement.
{"formula": "Li5Au2Tl", "space_group": "I4/mmm", "property": "optical response and colour of a metal", "method": {"name": "r²SCAN", "program": "dft", "known_error": "In our tests on 21 metals, its reflectance near 633 nm missed the measured one by 4 percentage points in the median, but by 19 to 28 in copper, TiN and AuAl₂, and in an earlier test by 38 in VN."}, "notes": ["The spectrum is that of independent particles, without local fields or spin–orbit coupling. The free electrons' damping isn't calculated, but taken as 0.1 eV. The transitions between bands are smeared by 0.1 eV, and their lifetimes, which would smooth peaks and dips, are left out.", "A reflectance is a flat surface's at normal incidence, and the colour is that of its mirror reflection in daylight. They and ε are means over polarisations. The film is free-standing and has that mean ε, and the sunlight is AM1.5G. The sphere is far smaller than the wavelength, and a value for a range is a mean over photon energy.", "r²SCAN puts the filled d bands of Au too high, so any transitions from them begin too low, in a true metal by some tenths of an eV.", "The lowest plasmon is taken as the first energy at which ε₁ rises through zero with an ε₂ under 2, or under 5 if that zero is sharp. The strongest peak of energy loss can lie far higher. Over 8 eV ε₁ often grazes zero, so the plasmon can be many eV wide, and another zero could have counted. Its energy hasn't been tested against measurement."], "structure": {"cell": {"a": 4.311, "c": 14.401}, "sites": [["Li", "2a", 0, 0, 0], ["Li", "8g", 0, 0.5, 0.1419], ["Au", "4e", 0, 0, 0.2486], ["Tl", "2b", 0, 0, 0.5]], "relaxed_in": "r²SCAN", "starting_structure": "a calculated one from the Alexandria database"}, "values": {"unscreened_plasma_energy_of_free_electrons_eV": 6.3, "least_unscreened_plasma_energy_over_polarisations_eV": 5.54, "polarisation_of_plasmon_and_onset": "across c", "lowest_plasmon_eV": 8.55, "interband_onset_eV": null, "reflectance_percent": {"450 nm": 81, "550 nm": 85, "633 nm": 84, "650 nm": 83}, "permittivity_at_633_nm": {"ε1": -23, "ε2": 12}, "interband_ε2": {"0.5 eV": 81, "0.75 eV": 47, "1 eV": 31, "1.25 eV": 33, "1.5 eV": 25, "2 eV": 10, "3 eV": 2.7, "5 eV": 1.8}, "plasmonic_quality_−ε1/ε2_at_633_nm": 1.9, "colour_CIELAB": {"L*": 94, "a*": -1, "b*": 2, "C*": 2}, "sunlight_absorbed_by_an_opaque_piece_percent": 19, "daylight_through_a_10_nm_film_percent": 32, "width_of_hyperbolic_range_eV": 0.0, "absorption_of_a_small_sphere_in_water_um2_per_um3": {"400 to 700 nm": 15, "700 to 1350 nm": 2.8}, "mean_interband_ε2_from_800_to_2500_nm": 41}, "ground_state": {"method": "r²SCAN", "program": "dft", "energy_above_hull_meV_per_atom": 16, "magnetic_order": "none"}, "notes_on_the_results": {"notes": ["The free electrons' plasma energy is 6.30 eV (6.6 across c and 5.5 along c). The plasmon is given for light polarised across c, where the crystal conducts best. With the transitions between bands, the lowest plasmon lies at 8.55 eV, where that polarisation's ε₁ rises through zero and ε₂, with the free electrons' part, is 1.3. By axis, the lowest plasmons are: none under 8 eV across c and 5.07 eV along c.", "Up to 8 eV, the mean ε₂ of the transitions between bands has a local peak of 3.0 at 5.7 eV. For light polarised across c, the ε₂ of the transitions between bands is already over 1 at 0.3 eV, the lowest energy that is looked at, so no onset is given. A clear window, in which it stays under 1 just above the plasmon, is looked for only where the plasmon lies under 5 eV.", "At 633 nm, depending on the polarisation, it reflects 85% across c and 81% along c, a contrast of 5 points by the unrounded values.", "Between 0.5 and 5 eV, a small sphere of it in water absorbs with its most prominent peak at 3.92 eV, where its cross-section for each volume is 174 μm² per μm³ and ε is −3.5 + 2.3i for the polarisation that absorbs most. The sphere's plasmon needs ε₁ near −3.5 and a small ε₂.", "From 5.08 eV to 5.73 eV, ε₁ is negative for one polarisation and positive for another, and that is the widest of several such stretches. But to count as hyperbolic it has to be larger in size than ε₂ in both, and no such range is 0.05 eV wide. Within that stretch it comes nearest at 5.20 eV, where ε is −0.67 + 2.3i across c and 0.54 + 1.8i along c."]}, "run_times": {"this_property": ["r²SCAN single point with independent-particle optics (8 atoms, 512 k-points, 77 bands, k·p interpolation between the k-points): 62 s on 4 vCPUs (Intel Xeon)."]}}